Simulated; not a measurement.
{"formula": "V2WMo", "space_group": "P4/mmm", "property": "optical response and colour of a metal", "method": {"name": "r²SCAN", "program": "dft", "known_error": "In our tests on 21 metals, its reflectance near 633 nm missed the measured one by 4 percentage points in the median, but by 19 to 28 in copper, TiN and AuAl₂, and in an earlier test by 38 in VN."}, "notes": ["The spectrum is that of independent particles, without local fields or spin–orbit coupling. The free electrons' damping isn't calculated, but taken as 0.1 eV. The transitions between bands are smeared by 0.1 eV, and their lifetimes, which would smooth peaks and dips, are left out.", "A reflectance is a flat surface's at normal incidence, and the colour is that of its mirror reflection in daylight. They and ε are means over polarisations. The film is free-standing and has that mean ε, and the sunlight is AM1.5G. The sphere is far smaller than the wavelength, and a value for a range is a mean over photon energy. The dip is the lowest clear local minimum from 390 to 750 nm, and its place is only rough.", "The lowest plasmon is taken as the first energy at which ε₁ rises through zero with an ε₂ under 2, or under 5 if that zero is sharp. The strongest peak of energy loss can lie far higher. Over 8 eV ε₁ often grazes zero, so the plasmon can be many eV wide, and another zero could have counted. Its energy hasn't been tested against measurement."], "structure": {"cell": {"a": 3.059, "c": 6.13}, "sites": [["V", "2g", 0, 0, 0.2514], ["W", "1c", 0.5, 0.5, 0], ["Mo", "1d", 0.5, 0.5, 0.5]], "relaxed_in": "r²SCAN", "starting_structure": "a calculated one from the Alexandria database"}, "values": {"unscreened_plasma_energy_of_free_electrons_eV": 7.57, "polarisation_of_plasmon_and_onset": "none, as they are those of the mean ε", "lowest_plasmon_eV": 11.44, "interband_onset_eV": null, "reflectance_percent": {"450 nm": 57, "550 nm": 58, "633 nm": 58, "650 nm": 59}, "permittivity_at_633_nm": {"ε1": -0.29, "ε2": 27}, "dip_in_reflectance": {"wavelength_nm": 410, "reflectance_percent": 54}, "interband_ε2": {"0.5 eV": 53, "0.75 eV": 32, "1 eV": 29, "1.25 eV": 26, "1.5 eV": 27, "2 eV": 26, "3 eV": 21, "5 eV": 19}, "plasmonic_quality_−ε1/ε2_at_633_nm": 0.01, "colour_CIELAB": {"L*": 81, "a*": -1, "b*": 1, "C*": 1}, "sunlight_absorbed_by_an_opaque_piece_percent": 34, "daylight_through_a_10_nm_film_percent": 16, "width_of_hyperbolic_range_eV": 0.0, "absorption_of_a_small_sphere_in_water_um2_per_um3": {"400 to 700 nm": 11, "700 to 1350 nm": 4.3}, "mean_interband_ε2_from_800_to_2500_nm": 31}, "ground_state": {"method": "r²SCAN", "program": "dft", "energy_above_hull_meV_per_atom": 5, "magnetic_order": "none"}, "notes_on_the_results": {"notes": ["The free electrons' plasma energy is 7.57 eV (7.6 across c and 7.5 along c). The mean ε₁ first rises through zero at 2.00 eV, but with an ε₂ of 26 that is too damped to count as a plasmon. The lowest zero that is sharp, or has little loss, is the plasmon at 11.44 eV.", "The mean ε₂ of the transitions between bands is already over 1 at 0.3 eV, the lowest energy that is looked at, so no onset is given. A clear window, in which it stays under 1 just above the plasmon, is looked for only where the plasmon lies under 5 eV.", "The absorption of a small sphere of it in water has no strong, clear peak between 0.5 and 5 eV, but rises to 25 μm² per μm³ by 5 eV. The sphere's plasmon needs ε₁ near −3.5 and a small ε₂.", "From 3.47 eV to 3.54 eV, ε₁ is negative for one polarisation and positive for another. But to count as hyperbolic it has to be larger in size than ε₂ in both, and no such range is 0.05 eV wide. Within that stretch it comes nearest at 3.50 eV, where ε is −0.43 + 24i across c and 0.47 + 23i along c."]}, "run_times": {"this_property": ["r²SCAN single point with independent-particle optics (4 atoms, 980 k-points, 245-point k-mesh for the optics, 67 bands, k·p interpolation between the k-points): 31 s on 4 vCPUs (AMD EPYC)."]}}